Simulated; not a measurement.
{"formula": "BiZn2ScO6", "space_group": "R3", "property": "electronic permittivity and Born charges", "method": {"name": "HSE06 perturbation theory, with the ions held, on the structure from r²SCAN", "program": "dft", "known_error": "In our tests of HSE06 on 19 crystals without moments, the electronic permittivity was typically 2% from the measured one, and at worst 35% too low."}, "notes": ["The indices and the reflectance, at normal incidence, hold well below the gap and above the vibrations, and the polarisability is by Clausius and Mossotti's relation. A single permittivity is a mean over directions, and the single index and the reflectance follow from the mean electronic permittivity. The principal indices are listed lowest first, and the birefringence is their spread.", "Tensors have x along a and y in the plane of a and b, and a Born tensor is that of the atom at its site's listed position, with a row for each direction of the field. An element's sites are numbered in the structure's order.", "The structure's stability wasn't tested in HSE06.", "The values leave out spin–orbit coupling.", "The remaining notes are on the crystal's structure and ground state.", "The gap of an oxide of Zn, Cd, In or tetravalent Sn in r²SCAN is often half the real one."], "structure": {"cell": {"a": 5.319, "c": 14.277}, "sites": [["Bi", "3a", 0, 0, 0], ["Zn", "3a", 0, 0, 0.2152], ["Zn", "3a", 0, 0, 0.7145], ["Sc", "3a", 0, 0, 0.497], ["O", "9b", 0.0047, 0.3064, 0.5977], ["O", "9b", 0.0034, 0.6976, 0.0974]], "relaxed_in": "r²SCAN", "starting_structure": "a calculated one from the Alexandria database"}, "values": {"electronic_permittivity": 4.54, "refractive_index": 2.13, "principal_refractive_indices": [2.105, 2.145, 2.145], "birefringence": 0.04, "reflectance_below_the_gap": 0.131, "electronic_polarisability_Å3_per_formula_unit": 15.1, "electronic_permittivity_tensor": [[4.6, 0, 0], [0, 4.6, 0], [0, 0, 4.43]], "born_charges_e": [{"site": "Bi", "mean": 4.89, "tensor": [[4.9, -0.21, 0], [0.21, 4.9, 0], [0, 0, 4.86]]}, {"site": "Zn1", "mean": 2.41, "tensor": [[2.37, -0.24, 0], [0.24, 2.37, 0], [0, 0, 2.48]]}, {"site": "Zn2", "mean": 2.28, "tensor": [[2.47, 0, 0], [0, 2.47, 0], [0, 0, 1.91]]}, {"site": "Sc", "mean": 4.25, "tensor": [[4.21, 0.71, 0], [-0.71, 4.21, 0], [0, 0, 4.34]]}, {"site": "O1", "mean": -2.3, "tensor": [[-2.11, -0.03, -0.23], [0.12, -2.52, -0.64], [-0.27, -0.62, -2.26]]}, {"site": "O2", "mean": -2.31, "tensor": [[-2.47, 0.24, -0.67], [0.27, -2.19, 0.09], [-0.81, 0.01, -2.27]]}]}, "ground_state": {"method": "r²SCAN", "program": "dft", "energy_above_hull_meV_per_atom": 32, "magnetic_order": "none"}, "run_times": {"this_property": ["HSE06 single point (10 atoms, 50 k-points): 10 s on 16 vCPUs (Intel Xeon).", "HSE06 DFPT permittivity and Born charges with their ground state (10 atoms, 50 k-points, further k-points of its own for the field's response): 36 s on 16 vCPUs (Intel Xeon).", "Together these used 12 vCPU-minutes."]}}